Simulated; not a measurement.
{"formula": "La3AlTe6", "space_group": "Cmc2_1", "property": "piezoelectric response", "method": {"name": "r²SCAN+rVV10, from the Berry phases and stresses of strained cells, the Born charges and the vibrations at Γ, at 0 K, with the response to a field in r²SCAN", "program": "dft", "known_error": "In our tests of r²SCAN on three crystals like wurtzite, d₃₃ was 2 to 20% from the measured one, and a soft crystal's coefficients, or those whose electrons' and atoms' parts largely cancel, can be much further off."}, "notes": ["The coefficients are the independent ones of one domain, in Voigt's notation, with x along a and y in the plane of a and b. e is for a held strain, and d for a free crystal. Both change sign in the inverted crystal.", "The values leave out spin–orbit coupling.", "The remaining notes are on the crystal's structure and ground state.", "The gap in r²SCAN+rVV10 is typically 20 to 30% too narrow, by our tests.", "With spin–orbit coupling a gap in r²SCAN+rVV10 is usually too narrow, so it needn't be nearer the real one than the gap without."], "caution": "Some of these results are doubtful; see the notes after them.", "values": {"largest_longitudinal_e_C_per_m2": 0.06, "largest_longitudinal_d_pC_per_N": 1.4, "largest_shear_d_pC_per_N": 2.5, "size_of_hydrostatic_d_pC_per_N": 1.3, "largest_longitudinal_g_mV_m_per_N": 12.4, "largest_thickness_coupling_k2_percent": 0.1, "largest_shear_thickness_coupling_k2_percent": 0.1, "largest_clamped_film_e31f_C_per_m2": 0.09, "largest_harvesting_figure_GPa": 0.07, "e_C_per_m2": {"e15": 0.02, "e24": -0.03, "e31": -0.05, "e32": -0.09, "e33": -0.01}, "d_pC_per_N": {"d15": 1.4, "d24": -2.5, "d31": -0.4, "d32": -1.4, "d33": 0.5}, "elastic_constants_GPa": {"C11": 75.4, "C12": 27.6, "C13": 28.8, "C22": 64.8, "C23": 22.5, "C33": 67.8, "C44": 13.3, "C55": 16.5, "C66": 17.8}}, "structure": {"cell": {"a": 12.517, "b": 15.355, "c": 7.452}, "sites": [["La", "4a", 0, 0.0986, 0], ["La", "8b", 0.1807, 0.4026, 0.1063], ["Al", "4a", 0, 0.2975, 0.647], ["Te", "4a", 0, 0.2789, 0.2981], ["Te", "4a", 0, 0.458, 0.7836], ["Te", "8b", 0.1626, 0.0357, 0.3024], ["Te", "8b", 0.1676, 0.2359, 0.8146]], "relaxed_in": "r²SCAN+rVV10", "starting_structure": "a calculated one from the Alexandria database"}, "ground_state": {"method": "r²SCAN+rVV10", "program": "dft", "energy_above_hull_meV_per_atom": 30, "magnetic_order": "none"}, "notes_on_the_results": {"notes": ["The longitudinal e is largest in size along (x, y, z) = (0.00, 0.80, 0.60), at −0.06 C/m². Of that, −0.09 comes from the electrons with the atoms held, and +0.03 from the atoms' shifts.", "A plate's most nearly longitudinal thickness vibration has a coupling k² of up to 0.1%, with the plate's normal along (x, y, z) = (0.00, 0.80, 0.60). Along it, the static permittivity with the cell held is 13.1, and the stiffness against stretching is 58 GPa. A shear thickness vibration's k² is up to 0.1%, with the normal along (x, y, z) = (0.00, 0.48, 0.88). Its motion is along (x, y, z) = (0.00, 0.92, −0.39), with an e of 0.04 C/m² in size and a stiffness at zero field of 18.9 GPa. The static permittivity along that normal is 13.4.", "In a film that its substrate holds in the plane, the transverse coefficient e₃₁,f, which is the charge on its faces for a stretch in the plane, is up to 0.09 C/m² in size, with the film's normal along c. With that normal, e₃₁,f is −0.09 C/m² for a stretch along (x, y, z) = (0.00, 1.00, 0.00), against −0.05 for one across that. Of the −0.09, −0.21 comes from the electrons with the atoms held, and +0.12 from the atoms' shifts, to which the vibration at 108 cm⁻¹ (80% Te and 19% La, by kinetic energy) gives +0.18. The harvesting figure e₃₁,f²/ε is up to 0.07 GPa, with the normal along c, where the film's relative permittivity is 13.5.", "In size, the largest longitudinal d is 1.4 pC/N, along (x, y, z) = (0.00, 0.84, 0.54). The largest voltage coefficient g of a plate with electrodes on its faces, which is d over the free crystal's permittivity, both along its normal, is 12.4 mV m/N, along (x, y, z) = (0.00, 0.84, 0.54). The largest shear coefficient of any cut is 2.5 pC/N in size, with the field along b, and the shear in a plane that contains the field. The hydrostatic coefficient, which is the polarisation that an equal pressure on all sides gives, is 1.3 pC/N in size. For a field along the polar axis, in whichever sense gives the larger result, the least of the three principal strain coefficients is −0.5 pC/N. That is no further from zero than its error of 0.8 pC/N, so its sign isn't settled.", "No total e here reaches 0.1 C/m², and two programs' values can differ by 0.02 C/m², so e and the figures that follow from it are rough.", "The remaining notes are on the crystal's structure and ground state.", "The ground state's band edges weren't searched for again with spin–orbit coupling, so its gap with that may be too wide."]}, "run_times": {"this_property": ["r²SCAN+rVV10 finite-difference Γ-point phonons with their ground state (20 atoms, 24 k-points): 6.4 min on 16 vCPUs (AMD EPYC).", "r²SCAN DFPT permittivity and Born charges with their ground state (20 atoms, 24 k-points, further k-points of its own for the field's response): 4.3 min on 16 vCPUs (Intel Xeon).", "r²SCAN+rVV10 single point with Berry-phase polarisation, 7 runs (20 atoms, 80 k-points): 1.9 to 4.6 min each on 4 vCPUs (Intel Xeon), summing to 22 min.", "Together these used 4.3 vCPU-hours."]}}